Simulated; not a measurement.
{"material": "amorphous SiO₂/largely crystalline HfO₂ with an oxide layer of 75% Sn and 25% La", "family": "dipole layers between amorphous silica and largely crystalline hafnia", "design": {"dopant": "Sn", "codopant": "La", "share": 25}, "added_cations_1e14_per_cm2": {"La": 1.81, "Sn": 5.44}, "method": "Learned potentials made this structure. NEP89 quenched the two films, and PET-MAD relaxed them, and then, with every mass set to 25 u, melted the middle of the stack at 5000 K, held it at 3200 K for 4.5 ps, cooled it to 1400 K in 9 ps and then to 100 K, and relaxed it. r²SCAN at 500 eV (PAW, Γ point, dipole correction) then relaxed it for up to 12 steps, towards 0.12 eV/Å. Atoms tagged 0 stayed where the potentials put them, and those tagged 2 moved as one body. The undoped stacks' and crystalline oxides' values were calculated beforehand in the DFT code, with the same PAW files. A threshold shift is the vacuum step of a blank, which is the same stack with a layer of HfO₂, less this stack's.", "check_against_measurements": "This method missed its check: for six elements, differences between mean shifts were 0.32 V off, where 0.25 was allowed and predicting no change gives 0.44. That supports a large change's direction, and not its size. The other quantities are unchecked. No measured shift was compared for Sn.", "limits": "There is no silicon channel, gate metal or fixed charge, and the layer was put at the interface by hand. The potentials have no explicit long-range electrostatics. PET-MAD's energies favour large dipoles more than r²SCAN's do, so it probably exaggerates differences between layers. The slab's free faces can set its gap. The melt's height is fixed by an assumed volume for each oxide, which the added thickness mostly repeats.", "note": "This is one small glass. Its step scatters from glass to glass by 0.6 to 1.2 V, depending on the layer, so only the mean of many is a prediction. A state's shares are as the DFT code divides it among the atoms, and another division would give other shares.", "zero_of_the_shifts": "The blank only adds HfO₂ to HfO₂, which should shift nothing, yet its vacuum step lies 0.26 ± 0.05 V from that of the stack with no layer, for an unknown cause. So the zero of these shifts is unsure by about that much, and those from the blank were mostly more negative than the measured ones. This layer's mean shift is negative from the blank and positive from the stack with no layer, so the calculation doesn't show which way it moves a threshold.", "threshold_shift_of_all_cells_V": {"mean": -0.218, "standard_error": 0.074, "cells": 124, "mean_from_the_stack_with_no_layer": 0.048}, "r2SCAN": {"vacuum_step_hafnia_less_silica_eV": -1.016, "slab_gap_eV": 3.022, "highest_filled_state_shares": {"O": 0.95, "Si": 0.0, "Hf": 0.03, "Sn": 0.02, "La": 0.0}, "lowest_empty_state_shares": {"O": 0.61, "Si": 0.03, "Hf": 0.02, "Sn": 0.33, "La": 0.01}, "threshold_shift_V": -0.644, "largest_force_left_eV_per_angstrom": 0.089, "dopants": {"La": {"effective_coordination_number": 5.98, "oxygen_bond_angstrom": 2.492, "share_of_its_oxygens_on_Si": 0.09, "share_of_its_oxygens_on_Hf": 0.55}, "Sn": {"effective_coordination_number": 4.37, "oxygen_bond_angstrom": 1.994, "share_of_its_oxygens_on_Si": 0.33, "share_of_its_oxygens_on_Hf": 0.33}}, "Si_O_Si_bridges": 44, "oxygens_on_one_Si": 8, "O_O_bonds": 0}, "structure_from_the_learned_potentials": {"cell_angstrom": [10.5, 10.5, 29.0], "elements": "O O O O O O Si O O O O Si O Si O O O O O O Si Si O O O Si O O Si Si O O Si O O O Si Si O O O Si O Si O Si O O O O O Si Si Si O O Si Si O Si O Si O Si O O O Si O O O Si O Hf Hf O O Hf O Hf Hf O O Hf O O Hf O O O O O Hf Hf Hf O O O O O O Hf O Hf O O O Hf O Hf O Hf Hf Hf O O Hf O O O O O O Hf O O O O O O O O Hf O O O Hf Hf O O Hf Hf O O O O O Sn O O Sn O O O O Sn O La O O O Sn Sn O O Sn La", "tags": "01110010100100101010101110010100001011001011010001100111001001001101110112221122112222222111111122212222122211122111112121111222112112212122211111111111111111111111111", "positions_angstrom": [[5.513, 0.102, 5.367], [9.937, 0.568, 9.731], [10.482, 9.49, 14.785], [6.362, 6.888, 9.834], [1.048, 9.253, 6.13], [4.401, 6.578, 8.255], [4.272, 3.894, 9.447], [0.268, 1.223, 5.326], [5.704, 10.21, 12.698], [9.171, 1.807, 7.312], [7.974, 6.078, 5.198], [6.68, 0.498, 11.571], [6.774, 4.021, 6.176], [9.333, 6.546, 7.939], [2.18, 2.049, 13.547], [2.059, 8.61, 8.444], [10.016, 8.728, 11.147], [5.366, 3.629, 8.258], [9.472, 6.652, 9.559], [2.837, 3.448, 8.817], [5.146, 7.674, 9.16], [8.251, 4.642, 5.976], [3.938, 5.307, 10.259], [8.031, 7.073, 11.748], [2.095, 3.352, 16.809], [6.03, 10.327, 8.381], [4.247, 4.987, 6.213], [8.167, 10.478, 11.929], [10.263, 1.562, 8.464], [2.497, 8.597, 9.986], [8.074, 7.434, 7.385], [4.642, 2.486, 5.959], [9.298, 1.867, 5.692], [9.106, 3.44, 5.254], [0.429, 5.645, 15.1], [2.879, 0.58, 5.866], [1.019, 2.118, 12.465], [2.592, 5.764, 11.071], [4.71, 0.629, 7.84], [7.489, 8.835, 5.271], [9.06, 7.096, 19.528], [4.408, 0.924, 6.25], [2.041, 7.225, 10.694], [3.969, 5.259, 13.831], [7.22, 0.104, 7.327], [5.747, 3.489, 11.898], [5.75, 8.758, 8.144], [9.016, 5.047, 7.366], [2.831, 7.26, 6.31], [2.916, 5.682, 12.648], [1.75, 9.886, 10.612], [1.318, 0.357, 6.246], [1.547, 7.996, 7.037], [1.534, 3.361, 9.81], [10.371, 6.259, 12.147], [1.42, 4.763, 10.585], [7.268, 7.373, 5.951], [4.265, 6.544, 6.633], [6.342, 0.21, 9.971], [5.257, 3.793, 6.645], [1.049, 0.831, 7.783], [6.627, 6.399, 11.349], [5.643, 7.14, 5.991], [7.098, 10.354, 5.716], [4.728, 3.01, 10.715], [4.126, 8.548, 10.109], [0.276, 7.023, 7.319], [0.173, 10.186, 10.89], [6.57, 2.086, 12.037], [0.195, 3.03, 8.991], [8.124, 0.929, 5.054], [9.52, 7.165, 11.113], [7.775, 2.123, 18.965], [0.474, 1.742, 23.516], [0.475, 6.997, 23.514], [5.727, 2.895, 23.937], [7.458, 9.588, 17.948], [2.055, 3.132, 18.805], [9.228, 8.146, 23.938], [9.226, 9.582, 22.41], [0.574, 0.268, 19.745], [9.207, 10.102, 20.235], [2.22, 8.144, 23.94], [7.474, 6.998, 23.519], [7.474, 0.493, 21.929], [3.974, 0.492, 21.927], [2.225, 4.331, 22.417], [5.725, 8.146, 23.946], [9.225, 5.704, 23.887], [0.162, 2.083, 18.999], [5.784, 4.493, 20.31], [2.163, 6.979, 19.907], [1.698, 5.454, 16.57], [2.099, 8.258, 18.287], [5.933, 3.27, 18.57], [7.543, 4.71, 18.43], [7.478, 3.219, 22.122], [3.975, 5.744, 21.932], [0.478, 5.735, 21.934], [5.95, 3.83, 16.647], [0.476, 3.21, 22.125], [3.974, 6.995, 23.518], [5.722, 0.455, 23.884], [2.224, 9.58, 22.409], [2.15, 4.477, 20.326], [0.475, 8.459, 22.116], [2.228, 5.702, 23.888], [5.726, 4.335, 22.413], [2.371, 8.01, 16.193], [4.053, 0.032, 19.718], [5.607, 6.829, 19.266], [5.724, 9.583, 22.414], [9.228, 4.333, 22.416], [7.379, 6.063, 19.862], [3.984, 3.868, 18.691], [9.31, 4.581, 20.288], [9.246, 3.44, 18.513], [5.79, 9.67, 20.355], [2.223, 2.892, 23.945], [7.946, 1.442, 14.489], [3.975, 3.218, 22.128], [9.107, 3.674, 16.577], [5.392, 1.342, 18.968], [3.902, 5.685, 19.71], [5.04, 9.283, 15.18], [9.224, 0.452, 23.882], [3.976, 8.466, 22.129], [0.474, 0.486, 21.93], [0.578, 4.607, 18.293], [7.755, 9.341, 14.863], [7.474, 5.745, 21.934], [4.605, 6.593, 14.55], [7.35, 0.196, 19.541], [9.225, 2.894, 23.942], [5.723, 5.704, 23.887], [0.574, 9.598, 18.13], [7.475, 1.749, 23.512], [0.309, 6.052, 19.754], [7.474, 8.466, 22.128], [2.223, 0.45, 23.881], [3.974, 1.745, 23.513], [3.115, 2.361, 15.265], [2.188, 9.562, 20.273], [3.912, 9.202, 18.236], [4.954, 4.075, 13.212], [6.661, 4.764, 11.408], [4.922, 1.669, 15.136], [4.706, 8.38, 13.419], [0.198, 0.605, 12.335], [10.408, 3.219, 12.841], [7.571, 4.784, 16.047], [1.658, 2.236, 10.978], [3.303, 6.267, 17.757], [0.584, 6.922, 17.752], [2.524, 1.367, 19.475], [6.286, 0.337, 14.736], [5.447, 7.071, 12.193], [5.216, 7.622, 16.908], [7.429, 6.712, 16.561], [2.837, 8.977, 13.275], [2.318, 0.67, 15.924], [9.908, 4.984, 13.575], [1.985, 9.506, 14.982], [3.11, 4.561, 15.011], [8.039, 4.965, 14.118], [9.05, 10.451, 13.755], [9.107, 8.396, 16.923]]}, "structure_after_r2SCAN": {"cell_angstrom": [10.5, 10.5, 29.0], "elements": "O O O O O O Si O O O O Si O Si O O O O O O Si Si O O O Si O O Si Si O O Si O O O Si Si O O O Si O Si O Si O O O O O Si Si Si O O Si Si O Si O Si O Si O O O Si O O O Si O Hf Hf O O Hf O Hf Hf O O Hf O O Hf O O O O O Hf Hf Hf O O O O O O Hf O Hf O O O Hf O Hf O Hf Hf Hf O O Hf O O O O O O Hf O O O O O O O O Hf O O O Hf Hf O O Hf Hf O O O O O Sn O O Sn O O O O Sn O La O O O Sn Sn O O Sn La", "tags": "01110010100100101010101110010100001011001011010001100111001001001101110112221122112222222111111122212222122211122111112121111222112112212122211111111111111111111111111", "positions_angstrom": [[5.513, 0.102, 5.367], [9.938, 0.521, 9.699], [10.514, 9.217, 14.644], [6.396, 6.85, 9.79], [1.048, 9.253, 6.13], [4.401, 6.578, 8.255], [4.278, 3.844, 9.447], [0.268, 1.223, 5.326], [5.743, 10.032, 12.66], [9.171, 1.807, 7.312], [7.974, 6.078, 5.198], [6.685, 0.389, 11.561], [6.774, 4.021, 6.176], [9.333, 6.546, 7.939], [2.265, 1.868, 13.384], [2.059, 8.61, 8.444], [10.006, 8.654, 11.122], [5.366, 3.629, 8.258], [9.471, 6.597, 9.548], [2.837, 3.448, 8.817], [5.171, 7.658, 9.155], [8.251, 4.642, 5.976], [3.966, 5.249, 10.259], [8.032, 6.958, 11.729], [2.039, 2.938, 16.542], [6.03, 10.327, 8.381], [4.247, 4.987, 6.213], [8.188, 10.389, 11.861], [10.263, 1.562, 8.464], [2.517, 8.541, 9.981], [8.074, 7.434, 7.385], [4.642, 2.486, 5.959], [9.298, 1.867, 5.692], [9.106, 3.44, 5.254], [0.311, 5.446, 15.001], [2.879, 0.58, 5.866], [1.056, 1.969, 12.372], [2.611, 5.698, 11.06], [4.71, 0.629, 7.84], [7.489, 8.835, 5.271], [9.026, 6.498, 19.389], [4.408, 0.924, 6.25], [2.06, 7.152, 10.652], [3.972, 5.081, 13.774], [7.22, 0.104, 7.327], [5.779, 3.372, 11.836], [5.75, 8.758, 8.144], [9.016, 5.047, 7.366], [2.831, 7.26, 6.31], [2.924, 5.599, 12.632], [1.751, 9.812, 10.61], [1.318, 0.357, 6.246], [1.547, 7.996, 7.037], [1.537, 3.314, 9.793], [10.378, 6.181, 12.116], [1.435, 4.686, 10.612], [7.268, 7.373, 5.951], [4.265, 6.544, 6.633], [6.339, 0.169, 9.96], [5.257, 3.793, 6.645], [1.049, 0.831, 7.783], [6.646, 6.277, 11.281], [5.643, 7.14, 5.991], [7.098, 10.354, 5.716], [4.738, 2.908, 10.67], [4.144, 8.504, 10.121], [0.276, 7.023, 7.319], [0.169, 10.107, 10.837], [6.578, 1.971, 12.029], [0.178, 3.03, 8.987], [8.124, 0.929, 5.054], [9.518, 7.093, 11.098], [7.728, 1.539, 18.586], [0.427, 1.067, 23.24], [0.428, 6.322, 23.238], [5.68, 2.22, 23.662], [7.379, 9.008, 17.666], [1.995, 2.566, 18.518], [9.181, 7.472, 23.663], [9.178, 8.907, 22.134], [0.524, -0.272, 19.48], [9.154, 9.532, 19.928], [2.173, 7.47, 23.664], [7.427, 6.323, 23.243], [7.427, -0.182, 21.654], [3.927, -0.182, 21.651], [2.178, 3.656, 22.141], [5.678, 7.471, 23.671], [9.178, 5.029, 23.612], [0.122, 1.498, 18.631], [5.761, 3.841, 20.026], [2.142, 6.371, 19.735], [1.648, 5.025, 16.385], [2.086, 7.722, 18.142], [5.889, 2.725, 18.262], [7.51, 4.142, 18.142], [7.431, 2.544, 21.847], [3.928, 5.069, 21.656], [0.431, 5.06, 21.659], [5.864, 3.462, 16.375], [0.429, 2.535, 21.849], [3.927, 6.32, 23.243], [5.675, -0.22, 23.608], [2.177, 8.905, 22.133], [2.103, 3.85, 20.057], [0.428, 7.784, 21.84], [2.18, 5.027, 23.613], [5.679, 3.66, 22.137], [2.275, 7.596, 16.02], [4.014, -0.472, 19.485], [5.576, 6.226, 19.082], [5.677, 8.908, 22.139], [9.181, 3.658, 22.14], [7.365, 5.437, 19.626], [3.931, 3.308, 18.385], [9.25, 3.941, 20.008], [9.208, 2.875, 18.188], [5.742, 9.095, 20.075], [2.176, 2.217, 23.669], [8.02, 1.132, 14.535], [3.928, 2.543, 21.852], [9.099, 3.257, 16.267], [5.346, 0.794, 18.698], [3.853, 5.098, 19.457], [5.115, 8.983, 15.148], [9.177, -0.223, 23.607], [3.929, 7.791, 21.854], [0.427, -0.189, 21.655], [0.526, 4.071, 18.05], [7.806, 8.982, 14.619], [7.427, 5.07, 21.659], [4.652, 6.372, 14.497], [7.299, -0.37, 19.261], [9.178, 2.219, 23.666], [5.676, 5.029, 23.611], [0.569, 9.094, 17.855], [7.428, 1.074, 23.236], [0.27, 5.458, 19.551], [7.427, 7.792, 21.852], [2.176, -0.225, 23.605], [3.927, 1.07, 23.237], [3.202, 2.069, 15.093], [2.131, 8.971, 19.989], [3.87, 8.708, 18.011], [4.975, 3.93, 13.146], [6.676, 4.641, 11.294], [5.0, 1.334, 15.06], [4.749, 8.181, 13.371], [0.207, 0.489, 12.286], [10.456, 3.069, 12.749], [7.53, 4.346, 15.807], [1.664, 2.119, 10.878], [3.254, 5.812, 17.552], [0.543, 6.425, 17.621], [2.453, 0.834, 19.304], [6.371, 0.01, 14.717], [5.441, 6.894, 12.122], [5.308, 7.222, 16.816], [7.488, 6.258, 16.389], [2.9, 8.769, 13.201], [2.387, 0.38, 15.732], [9.874, 4.81, 13.432], [1.998, 9.175, 14.912], [3.084, 4.312, 14.882], [7.99, 4.667, 13.889], [9.093, 10.207, 13.654], [9.174, 7.905, 16.655]]}, "run_times": ["melt and quench of 2 cells with the learned potential PET-MAD, 64 runs (167 atoms): 2,199 to 6,487 s each on 4 vCPUs (AMD EPYC, Intel Xeon).", "r²SCAN relaxation, 127 runs (167 atoms): 126 to 1,233 s each on 16 vCPUs (AMD EPYC, Intel Xeon).", "HSE06 single point, 4 runs (167 atoms): 661 to 1,401 s each on 16 vCPUs (AMD EPYC, Intel Xeon)."]}